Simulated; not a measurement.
{"formula": "Ta2InB", "space_group": "P6_3/mmc", "property": "plasma frequency and Fermi velocity", "method": {"name": "r²SCAN", "program": "The DFT code and BoltzTraP2 26.3.1", "known_error": "In our tests on 28 metals, its plasma frequencies missed the measured ones by 13% in the median and were mostly too high, most of all in the magnets Fe and FeSn, at 1.7 and 2.6 times the measured."}, "notes": ["BoltzTraP2 interpolated the bands from 16240 irreducible k-points. The sums over the Fermi surface are at 300 K, without spin–orbit coupling. The plasma frequency is Drude's, unscreened. All electrons are taken to have one mean free path λ, which isn't calculated. Correlations that make electrons heavier are left out."], "values": {"plasma_frequency_eV": 3.52, "rms_fermi_velocity_1e5_m_per_s": 5.79, "resistivity_times_mean_free_path_1e-16_ohm_m2": 24.7, "lowest_plasma_frequency_eV": 3.5, "highest_plasma_frequency_eV": 3.56, "resistivity_times_mean_free_path_along_best_axis_1e-16_ohm_m2": 24.6, "resistivity_times_mean_free_path_along_worst_axis_1e-16_ohm_m2": 24.8}, "structure": {"cell": {"a": 3.209, "c": 14.545}, "sites": [["Ta", "4f", "1/3", "2/3", 0.5849], ["In", "2c", "1/3", "2/3", 0.25], ["B", "2a", 0, 0, 0]], "relaxed_in": "r²SCAN", "starting_structure": "a calculated one from the Open Quantum Materials Database"}, "ground_state": {"method": "r²SCAN", "program": "dft", "energy_above_hull_meV_per_atom": 7, "magnetic_order": "none"}, "notes_on_the_results": {"notes": ["The plasma frequency is 3.50 eV in the ab plane and 3.56 along c, with a root mean square of 3.52. On their own k-mesh, these sums have 0.23 states per eV and atom at the Fermi level.", "The resistivity times λ is 24.8 × 10⁻¹⁶ Ω m² in the ab plane and 24.6 along c, with a harmonic mean of 24.7."]}, "run_times": {"this_property": ["r²SCAN single point with band energies, 2 runs (8 atoms, 432 k-points): 11 s (bands at 81 k-points) and 14 s (bands at 132 k-points) on 4 vCPUs (AMD EPYC).", "r²SCAN single point with band energies, 19 runs (8 atoms, 432 k-points): from 8 s (bands at 340 k-points) to 29 s (bands at 2,320 k-points) on 16 vCPUs, summing to 5.5 min.", "BoltzTraP2, band interpolation and Boltzmann transport, 5 runs (8 atoms, 6 bands): from 9 s (132 irreducible k-points) to 46 s (2,100 irreducible k-points) on 4 vCPUs (AMD EPYC), summing to 89 s.", "BoltzTraP2, band interpolation and Boltzmann transport, 2 runs (8 atoms, 6 bands): 3.2 min (5,880 irreducible k-points) and 31 min (16,240 irreducible k-points) on 32 vCPUs.", "Together these used 20 vCPU-hours."]}}